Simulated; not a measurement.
{"property": "core-level binding energies and their shifts (XPS)", "surface": "bare Co(0001)", "species": "Si2H6 (disilane), after a reaction on the surface. It is split into H4Si2 (bonded to the surface's Co) and 2 × H (bonded to the surface's Co). Within the adsorbate 2 Si–H bonds opened.", "structure_from": "r²SCAN+rVV10 in our DFT code relaxed it, after a search with a learned potential. That search was for the whole adsorbate and met this product on the way, so other products may lie lower, and the barrier to it wasn't calculated. In that functional it lies at -4.08 eV from the clean slab and the free adsorbate.", "series": ["Core levels of the products of the adsorption of Si2H6 on the close-packed faces of bare metals, changing the metal", "Core levels of the products of the adsorption of Si2H6 on the metals, nitrides and oxides that meet in selective deposition, changing the surface"], "slab": "The slab was cut from the bulk crystal, with 4 atomic layers. The lowest 2 are held at the bulk's places. Here its cell has 64 Co, 2 Si and 6 H in all, on 0.84 nm², which makes 1.19 of the added species per nm².", "definition": "A binding energy is the energy that takes one electron out of that atom's core shell, with the other electrons relaxed and the nuclei held, as in the main line of an X-ray photoelectron spectrum (XPS). It counts from the Fermi level. For a shift from a gas, the clean face's work function is added. A shift is this line less the other, so that a positive one is a higher binding energy. Its initial-state part is the change in the depth of the shell's Kohn–Sham level without a hole, and its final-state part is the rest, which is negative where the hole is better screened. Satellites, multiplets and vibrations are left out.", "method": "Plane-wave PAW DFT in VASP 6.6.1, in r²SCAN, RPBE and PBEsol, all on that one structure, with a cutoff of 450 eV, real-space projectors, Gaussian smearing of 0.15 eV, a shifted 3×3 mesh, and the Coulomb kernel cut off across the vacuum. The PAW files are Co, Si_GW and H. Each energy is the difference of two self-consistent total energies, with and without the hole (ΔSCF). The hole is spherical and has no spin, and the rest of the core is frozen. The runs are spin-polarised, with a free moment. The electron goes to the Fermi level. Our own classical correction, for a charge and its mirror image with the calculated dipole, takes out the repulsion of the hole's periodic images. Charges are Bader's, from critic2, and count the hole's own. They're only a rough guide to a shift, since a hole makes its atom's basin swell, and the border between two atoms of one element moves easily. So a species' gain of Bader electrons overstates what the hole draws from the slab, most of all where its atom is bonded to the surface. A bond here is a distance within about 0.4 Å of the sum of two covalent radii. For H that is 0.3 Å, so a line's fragment may be named without an H that bridges to the surface.", "scale": "The calculation gives only differences, so each functional is made to match one measured line of each element, which no shift depends on: Si 2p3/2 at 107.1 eV in SiH4 gas (our estimate from the 107.3 eV that Ozaki et al., 2016 give for Si 2p, which we take for the doublet's centre); Co 2p3/2 at 778.06 eV from the Fermi level in CoTe₂ (as given by Shelke et al., 2025).", "known_errors": "Our lab check was on faces of metals, clean and with atoms or small molecules. r²SCAN missed 19 measured shifts of the substrate's own top atoms by 0.07 eV on average, or 20% of their mean size (RPBE by 0.06 eV and PBEsol by 0.06 eV), and by 0.1 at most, and had the right sign in 15 of the 15 of 0.2 eV or more. It missed 34 binding energies by 0.20 eV on average, or 0.05% (RPBE by 0.26 eV and PBEsol by 0.27 eV), and by 0.7 at most. In a change of those from one species or surface to another it missed by 0.29 eV, or 23% of the changes' mean size. That met our own marks. It had no case like this one, with such a species on this sort of substrate, so these values' errors may be larger. The scale of Co is set in a metallic crystal, and carries over to other materials less well. On such scales r²SCAN's binding energies of gases were off from measurements by -0.1 to +0.1 eV for Sn, -1.2 to -0.3 eV for Ti, -1.1 to -0.3 eV for Cr, +0.3 to +0.4 eV for Fe and +0.2 to +0.9 eV for Co (at most 0.3%), and no other element was tested. A distance between such a line and another element's has that error too, and shifts between like compounds should be surer. On the molecules by which we chose the PAW files, r²SCAN's shifts differed on average from those of all-electron PySCF, whose whole core relaxes, by 0.18 eV for Si (7%; 6 molecules; 0.11 eV in the final-state part alone) and 0.04 eV for Co (5%; 2 molecules; 0.17 eV in the final-state part alone). In tests on Al, Cu or Ru, a line moved by 0.02 eV on average and 0.07 at most with the holes twice as far apart, at the same coverage (6 holes, in PBEsol); by 0.01 eV on average and 0.02 at most with a finer k-mesh (6 holes, in PBEsol); by 0.04 eV on average and 0.14 at most with a cutoff of 600 eV and exact projectors (6 holes, in r²SCAN). At the top of a tall species the holes' distance moved one by 0.11 eV. No thicker slab of a metal was tested. No shift of a surface species from a free molecule was checked against measurements, and such a one also has the error of the face's vacuum level. The lines are for this coverage, and include the field of the species in the other cells. In three PBEsol tests outside metals, a quarter of the coverage moved a line by 0.14 to 0.37 eV, or 14 to 27% of the species' change to the vacuum level. A line also depends on its structure: bonds 0.02 Å shorter moved one molecule's Hf 4f by 0.22 eV.", "substrate": {"about": "Its own lines are of a hole in a supercell of 36 atoms of the bulk crystal, at the slab's calculated lattice. The scales' crystals have lattices of their own, so even a pure metal's line can differ a little from the one that sets its scale.", "binding_energy_eV": {"Co 2p3/2": {"r²SCAN": 778.42, "RPBE": 778.29, "PBEsol": 778.35}}, "clean_face's_work_function_eV": {"r²SCAN": 5.01, "RPBE": 4.78, "PBEsol": 5.1}, "work_function_with_the_species_in_r²SCAN_eV": 4.56}, "lines": [{"line": "Si 2p3/2", "atom": "Si1", "which_is": "Si in H4Si2, bonded to 2 H and Si, and to 3 Co of the surface", "atoms_like_it_with_itself": 2, "bond_lengths_ang": {"H": [1.49, 1.66], "Si": [2.55], "surface Co": [2.27, 2.28, 2.29]}, "height_over_the_clean_face's_outermost_heavy_atom_ang": 1.8, "binding_energy_eV": {"r²SCAN": 99.37, "RPBE": 99.43, "PBEsol": 99.5}, "shifts": [{"from": "free Si2H6's Si bonded to 3 H and Si", "eV": {"r²SCAN": -2.19, "RPBE": -2.36, "PBEsol": -2.01}, "initial-state_part_in_r²SCAN_eV": 1.15, "final-state_part_in_r²SCAN_eV": -3.34}], "in_r²SCAN": {"bader_charge_without_and_with_the_hole_e": [1.22, 0.14], "species'_gain_of_bader_electrons_with_the_hole": 1.24, "correction_for_the_hole's_images_already_included_eV": 0.0}}, {"line": "Co 2p3/2", "atom": "Co2", "which_is": "surface Co bonded to H and 9 Co, and to Si of the species", "atoms_like_it_with_itself": 4, "bond_lengths_ang": {"H": [1.66], "Co": "2.40 to 2.59", "species Si": [2.29]}, "height_over_the_clean_face's_outermost_heavy_atom_ang": 0.1, "doubt": "The atom has a moment, so its measured line is split by the hole's spin, and this is only about the mean of those parts.", "binding_energy_eV": {"r²SCAN": 778.4, "RPBE": 778.26, "PBEsol": 778.3}, "shifts": [{"from": "the substrate's own line", "eV": {"r²SCAN": -0.02, "RPBE": -0.03, "PBEsol": -0.05}, "initial-state_part_in_r²SCAN_eV": -0.12, "final-state_part_in_r²SCAN_eV": 0.1}], "in_r²SCAN": {"bader_charge_without_and_with_the_hole_e": [-0.01, -0.09], "moment_without_and_with_the_hole_muB": [1.6, 0.4], "range_of_the_like_atoms'_initial-state_shifts_from_this_one_eV": [0.0, 0.08], "correction_for_the_hole's_images_already_included_eV": 0.0}}, {"line": "Co 2p3/2", "atom": "Co3", "which_is": "surface Co bonded to 2 H and 9 Co", "atoms_like_it_with_itself": 1, "bond_lengths_ang": {"H": [1.76, 1.77], "Co": "2.44 to 2.47"}, "height_over_the_clean_face's_outermost_heavy_atom_ang": 0.1, "doubt": "The atom has a moment, so its measured line is split by the hole's spin, and this is only about the mean of those parts.", "binding_energy_eV": {"r²SCAN": 778.43, "RPBE": 778.14, "PBEsol": 778.18}, "shifts": [{"from": "the substrate's own line", "eV": {"r²SCAN": 0.01, "RPBE": -0.15, "PBEsol": -0.17}, "initial-state_part_in_r²SCAN_eV": 0.04, "final-state_part_in_r²SCAN_eV": -0.03}], "in_r²SCAN": {"bader_charge_without_and_with_the_hole_e": [0.16, 0.01], "moment_without_and_with_the_hole_muB": [1.82, 0.4], "correction_for_the_hole's_images_already_included_eV": 0.0}}, {"line": "Co 2p3/2", "atom": "Co4", "which_is": "surface Co bonded to 9 Co, and to 2 Si of the species", "atoms_like_it_with_itself": 1, "bond_lengths_ang": {"Co": "2.44 to 2.59", "species Si": [2.28, 2.29]}, "height_over_the_clean_face's_outermost_heavy_atom_ang": 0.1, "doubt": "The atom has a moment, so its measured line is split by the hole's spin, and this is only about the mean of those parts.", "binding_energy_eV": {"r²SCAN": 778.48, "RPBE": 778.31, "PBEsol": 778.34}, "shifts": [{"from": "the substrate's own line", "eV": {"r²SCAN": 0.06, "RPBE": 0.02, "PBEsol": -0.01}, "initial-state_part_in_r²SCAN_eV": -0.03, "final-state_part_in_r²SCAN_eV": 0.09}], "in_r²SCAN": {"bader_charge_without_and_with_the_hole_e": [-0.15, -0.19], "moment_without_and_with_the_hole_muB": [1.54, 0.34], "correction_for_the_hole's_images_already_included_eV": 0.0}}, {"line": "Co 2p3/2", "atom": "Co5", "which_is": "surface Co bonded to H and 9 Co", "atoms_like_it_with_itself": 2, "bond_lengths_ang": {"H": [1.78], "Co": "2.39 to 2.49"}, "height_over_the_clean_face's_outermost_heavy_atom_ang": 0.0, "doubt": "The atom has a moment, so its measured line is split by the hole's spin, and this is only about the mean of those parts.", "binding_energy_eV": {"r²SCAN": 778.39, "RPBE": 778.15, "PBEsol": 778.18}, "shifts": [{"from": "the substrate's own line", "eV": {"r²SCAN": -0.03, "RPBE": -0.15, "PBEsol": -0.17}, "initial-state_part_in_r²SCAN_eV": -0.04, "final-state_part_in_r²SCAN_eV": 0.01}], "in_r²SCAN": {"bader_charge_without_and_with_the_hole_e": [0.08, -0.05], "moment_without_and_with_the_hole_muB": [1.87, 0.5], "correction_for_the_hole's_images_already_included_eV": 0.0}}], "agreement_of_the_functionals": {"shifts_whose_sign_they_agree_on": 1, "shifts_whose_sign_they_disagree_on": 0, "other_shifts_within_0.1_eV_of_zero_in_one_or_more": 4, "their_mean_span": "0.15 eV, or 33% of the shifts' mean size"}, "clean_face's_top_atoms'_binding_energies_in_r²SCAN_eV": ["Co bonded to 9 Co, 0.0 Å deep: 778.28", "Co bonded to 12 Co, 1.9 Å deep: 778.47"], "structure": {"about": "In Å, with z along the outward normal. The atoms with lines are numbered, and the rest of the species and the slab's nearest atoms follow.", "cell_ang": [[9.853, 0.0, 0.0], [-4.927, 8.533, 0.0], [0.0, 0.0, 20.0]], "atoms": ["Si1 0.00 0.00 0.00", "Co2 2.57 -1.46 -1.75", "Co3 -3.65 0.76 -1.76", "Co4 1.28 0.78 -1.74", "Co5 2.52 -5.63 -1.81", "H -0.04 -1.66 -0.10", "H -0.44 0.17 1.41", "Si 2.55 0.02 0.00", "H 2.63 -1.64 -0.09", "H 3.00 0.21 1.40", "Co -0.01 -1.46 -1.75", "H -4.93 1.45 -0.77", "H -2.36 1.46 -0.77", "Co 3.76 0.78 -1.77", "Co -1.21 0.77 -1.76", "Co 3.73 -4.95 -3.76", "Co 3.76 -3.54 -1.85", "Co 1.27 -4.94 -3.76", "Co 2.50 -2.80 -3.76", "Co 2.50 -7.07 -3.76", "Co 3.72 -0.66 -3.74", "Co 5.00 -1.39 -1.84", "Co 1.27 -0.69 -3.68", "Co 0.05 1.45 -3.74", "Co 2.50 1.45 -3.74", "Co 0.05 2.89 -1.82", "Co 2.49 2.90 -1.82", "Co 1.28 -3.53 -1.86", "Co -3.65 -0.66 -3.75", "Co -4.88 1.46 -3.76", "Co -2.44 -1.39 -1.84", "Co -4.90 2.90 -1.81", "Co -1.21 -3.54 -1.85", "Co 4.96 -2.80 -3.77"]}, "run_times": ["the ground state of a slab in VASP, in PBEsol and then RPBE and then r²SCAN (72 atoms): 3,024 s on 16 vCPUs (AMD EPYC).", "a core hole of a slab in VASP, in PBEsol and then RPBE and then r²SCAN, 5 runs (72 atoms): 4,032 to 5,406 s each on 16 vCPUs (AMD EPYC, Intel Xeon)."]}